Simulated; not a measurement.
{"formula": "TlBi3O4Br2", "space_group": "Amm2", "property": "effective masses", "method": {"name": "r²SCAN without spin–orbit coupling or phonons, as the bare bands' conductivity masses, averaged over each edge's carriers at 300 K", "program": "The DFT code and BoltzTraP2 26.3.1", "known_error": "Without spin–orbit coupling, masses in compounds of Tl, Pb, Bi, Po or At can be far off, and in our tests on two lead chalcogenides were about four times the measured ones or more."}, "notes": ["A carrier's mass is the harmonic mean over directions.", "The distance to the next band is the least at one k-point, among the states within 0.1 eV of the edge.", "Spin–orbit coupling on its heavy atoms can change the masses markedly.", "Coordinates of k are in the reciprocal axes of the conventional cell.", "The remaining notes are on the crystal's structure and ground state.", "The gap in r²SCAN is typically 20 to 30% too narrow, by our tests.", "With spin–orbit coupling a gap in r²SCAN is usually too narrow, so it needn't be nearer the real one than the gap without."], "values": {"electron_mass_mₑ": 0.37, "electron_masses_by_direction_mₑ": {"along b": 0.28, "along a": 0.29, "along c": 0.97}, "electron_density_of_states_mass_mₑ": 0.41, "effective_density_of_conduction_states_at_300_K_per_cm3": 6.7e+18, "conduction_bottom_at": "Γ", "distance_to_the_next_conduction_band_eV": 0.75, "hole_mass_mₑ": 1.9, "hole_masses_by_direction_mₑ": {"along a": 1.1, "along b": 1.7, "along c": 33}, "hole_density_of_states_mass_mₑ": 3.7, "effective_density_of_valence_states_at_300_K_per_cm3": 1.8e+20, "valence_top_at": "near k = (0.5, 0.54, 0)", "distance_to_the_next_valence_band_eV": 0.71}, "structure": {"cell": {"a": 5.636, "b": 5.622, "c": 13.463}, "sites": [["Tl", "2a", 0, 0, 0], ["Bi", "2a", 0, 0, 0.2895], ["Bi", "2b", 0.5, 0, 0.4543], ["Bi", "2b", 0.5, 0, 0.7901], ["O", "8f", 0.2617, 0.2382, 0.3715], ["Br", "2a", 0, 0, 0.6555], ["Br", "2b", 0.5, 0, 0.1427]], "relaxed_in": "r²SCAN", "starting_structure": "a calculated one, made by putting other elements into a structure from the Materials Project or the Crystallography Open Database and relaxing it with the learned potential PET-OMat"}, "ground_state": {"method": "r²SCAN", "program": "dft", "energy_above_hull_meV_per_atom": 9, "magnetic_order": "none"}, "run_times": {"this_property": ["r²SCAN single point with band energies, 2 runs (10 atoms, 48 k-points): 15 s (bands at 60 k-points) and 22 s (bands at 87 k-points) on 4 vCPUs (AMD EPYC).", "r²SCAN single point with band energies, 4 runs (10 atoms, 48 k-points): from 15 s to 44 s (both of those: bands at 320 k-points) on 16 vCPUs (Intel Xeon), summing to 1.9 min.", "BoltzTraP2, band interpolation and Boltzmann transport (10 atoms, 2 bands, 590 irreducible k-points): 24 s on 4 vCPUs (Intel Xeon).", "Together these used 35 vCPU-minutes."]}}